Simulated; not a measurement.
{"formula": "Nb4NiRu5", "space_group": "C2/m", "property": "plasma frequency and Fermi velocity", "method": {"name": "r²SCAN", "program": "The DFT code and BoltzTraP2 26.3.1", "known_error": "In our tests on 28 metals, its plasma frequencies missed the measured ones by 13% in the median and were mostly too high, most of all in the magnets Fe and FeSn, at 1.7 and 2.6 times the measured."}, "notes": ["The sums over the Fermi surface are at 300 K, without spin–orbit coupling. The plasma frequency is Drude's, unscreened. All electrons are taken to have one mean free path λ, which isn't calculated. Correlations that make electrons heavier are left out.", "These are the figures of the magnetic order that is given, and can change much with that order."], "caution": "Some of these results are doubtful; see the notes after them.", "values": {"plasma_frequency_eV": 2.91, "rms_fermi_velocity_1e5_m_per_s": 3.1, "resistivity_times_mean_free_path_1e-16_ohm_m2": 20.3, "lowest_plasma_frequency_eV": 2.37, "highest_plasma_frequency_eV": 3.53, "resistivity_times_mean_free_path_along_best_axis_1e-16_ohm_m2": 14.4, "resistivity_times_mean_free_path_along_worst_axis_1e-16_ohm_m2": 30.1}, "structure": {"cell": {"a": 14.32, "b": 4.223, "c": 5.335, "beta": 110.33}, "sites": [["Nb", "4i", 0.1958, 0, 0.1306], ["Nb", "4i", 0.418, 0, 0.6574], ["Ni", "2a", 0, 0, 0], ["Ru", "2c", 0, 0, 0.5], ["Ru", "4i", 0.203, 0, 0.62], ["Ru", "4i", 0.3846, 0, 0.1352]], "relaxed_in": "r²SCAN", "starting_structure": "a calculated one from the Alexandria database"}, "ground_state": {"method": "r²SCAN", "program": "dft", "energy_above_hull_meV_per_atom": 40, "magnetic_order": "antiferromagnetic"}, "notes_on_the_results": {"notes": ["The plasma frequency is 3.53 eV at 4° from c, 2.71 along b and 2.37 at 4° from the normal to the bc plane, with a root mean square of 2.91. On their own k-mesh, these sums have 0.51 states per eV and atom at the Fermi level.", "The resistivity times λ is 14.4 × 10⁻¹⁶ Ω m² along c, 22.1 along b and 30.1 normal to the bc plane, with a harmonic mean of 20.3.", "A check of the slopes at some points suggests that the interpolation makes the plasma frequency about 3% too low.", "The remaining notes are on the crystal's structure and ground state.", "DFT often gives a metal weak moments that the real one lacks, so this one's may not be real."]}, "run_times": {"this_property": ["r²SCAN single point with band energies, 53 runs (20 atoms, 288 k-points, spin-polarised): from 78 s to 2.2 min (both of those: bands at 297 k-points) on 16 vCPUs (AMD EPYC), summing to 95 min.", "BoltzTraP2, band interpolation and Boltzmann transport, 4 runs (20 atoms, 26 bands): from 5 s (127 irreducible k-points) to 48 s (2,874 irreducible k-points) on 4 vCPUs (AMD EPYC), summing to 70 s.", "BoltzTraP2, band interpolation and Boltzmann transport (20 atoms, 26 bands, 8,313 irreducible k-points): 2.6 min on 32 vCPUs (AMD EPYC).", "Together these used 27 vCPU-hours."]}}